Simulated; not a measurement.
{"formula": "BaSr2SnO5", "space_group": "Immm", "property": "orbital make-up of the electronic states", "method": {"name": "r²SCAN, with Löwdin's projections of the states", "program": "our DFT code", "known_error": "In our tests on 61 crystals, our DFT code and VASP agreed within 0.05 eV on a centre and 1 point on a share nine times in ten, but another choice of orbitals often changes a share by 10 to 60% of itself, and typically moves a centre by 0.1 eV, or by 0.3 for an early metal's d and 0.7 for a metal's p."}, "notes": ["Our DFT code projects the states on free atoms' orbitals, made orthogonal by Löwdin's method, and our own script averages over energy, so counts and shares are approximate.", "A shell's centre is the mean energy of the middle 80% of its filled states, over all its element's atoms, and its marks are the means around their 10% and 90% points. Its count includes its share of the bonds, so a formally empty shell has one too.", "What a shell has below the lowest energy that is counted, as in the 2s bands of N, O and F, is left out, so its count can be short.", "Energies are from the valence-band top, and states are counted down to −12 eV, or −17 for Ba 5p and Sn 5s. A shell may have gaps between its marks, so its centre is a mean and needn't be a level. Weight in a distant band can pull a mark far out, and the centre too.", "The shares of the highest filled and the lowest empty state are means over any states that are degenerate with them. Those within 0.3 eV can differ, since a flatter band nearby can outweigh that state.", "The empty d shells of Ba and Sr are projected on for the shares, and not for the counts.", "The d shells of Ba and Sr are wide enough to take in part of the neighbours' states, so their weight in the filled states can be too high.", "These states are calculated without spin–orbit coupling, which would split Ba 5p and Sn 5p.", "The remaining notes are on the crystal's structure and ground state.", "The gap in r²SCAN is typically 20 to 30% too narrow, by our tests."], "caution": "Some of these results are doubtful; see the notes after them.", "structure": {"cell": {"a": 4.035, "b": 6.058, "c": 11.865}, "sites": [["Ba", "2a", 0, 0, 0], ["Sr", "4j", 0.5, 0, 0.2845], ["Sn", "2c", 0.5, 0.5, 0], ["O", "2d", 0.5, 0, 0.5], ["O", "8l", 0, 0.237, 0.3716]], "relaxed_in": "r²SCAN", "starting_structure": "a calculated one from the Alexandria database"}, "values": {"filled_shells": {"Ba 5p": {"electrons_per_atom": 5.9, "centre_eV": -11.26, "lower_mark_eV": -11.4, "upper_mark_eV": -11.0}, "Sn 5s": {"electrons_per_atom": 0.6, "centre_eV": -6.06, "lower_mark_eV": -7.9, "upper_mark_eV": -3.6}, "Sn 5p": {"electrons_per_atom": 0.9, "centre_eV": -3.3, "lower_mark_eV": -5.6, "upper_mark_eV": -2.1}, "O 2p": {"electrons_per_atom": 5.3, "centre_eV": -1.45, "lower_mark_eV": -3.6, "upper_mark_eV": -0.5}}, "shares_within_0.3_eV_of_the_valence_band_top_percent": {"O 2p": 95, "Sr 4d": 1, "Ba 5d": 1, "the rest": 2}, "shares_within_0.3_eV_of_the_conduction_band_bottom_percent": {"Ba 5d": 20, "Sn 5s": 9, "Sr 4d": 8, "O 2p": 7, "the rest": 56}, "shares_of_the_highest_filled_state_percent": {"O 2p": 97, "Ba 5d": 1, "the rest": 2}, "shares_of_the_lowest_empty_state_percent": {"Ba 5d": 12, "Sn 5s": 11, "O 2p": 5, "Sr 4d": 2, "the rest": 71}}, "ground_state": {"method": "r²SCAN", "program": "our DFT code", "energy_above_hull_meV_per_atom": 14, "magnetic_order": "none"}, "notes_on_the_results": {"notes": ["The highest energy at which Ba 5p holds most of the states is −10.93 eV, and the next band begins 4.00 eV above that.", "The rest of the states lies in shells that aren't named, such as most elements' outer s, or in no orbital, as between the atoms. At the conduction-band bottom it is so large that the named shells are a poor description. Most metals' empty p shells aren't projected on, so their neighbours' counts and shares take in part of that weight."]}, "run_times": {"this_property": ["Our DFT code, r²SCAN single point with density of states, 2 runs (9 atoms, 7×7×7 k-mesh, 15×15×15 k-mesh for the density of states): 20 to 24 s each on 16 vCPUs (AMD EPYC).", "Of these, the runs added for the analysis of the shells (methods run: r²SCAN) used 5.3 vCPU-minutes.", "Of these, the runs added for the analysis of the band edges (methods run: r²SCAN) used 6.4 vCPU-minutes.", "A calculation may also rest on runs that weren't added for it."]}}